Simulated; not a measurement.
{"material": "amorphous SiO₂/largely crystalline HfO₂ with an oxide layer of 50% Hg and 50% Zr", "family": "dipole layers between amorphous silica and largely crystalline hafnia", "design": {"dopant": "Zr", "codopant": "Hg", "share": 50}, "added_cations_1e14_per_cm2": {"Hg": 3.63, "Zr": 3.63}, "method": "Learned potentials made this structure. NEP89 quenched the two films, and PET-MAD relaxed them, and then, with every mass set to 25 u, melted the middle of the stack at 5000 K, held it at 3200 K for 4.5 ps, cooled it to 1400 K in 9 ps and then to 100 K, and relaxed it. r²SCAN at 500 eV (PAW, Γ point, dipole correction) then relaxed it for up to 12 steps, towards 0.12 eV/Å. Atoms tagged 0 stayed where the potentials put them, and those tagged 2 moved as one body. The undoped stacks' and crystalline oxides' values were calculated beforehand in the DFT code, with the same PAW files. A threshold shift is the vacuum step of a blank, which is the same stack with a layer of HfO₂, less this stack's.", "check_against_measurements": "This method missed its check: for six elements, differences between mean shifts were 0.32 V off, where 0.25 was allowed and predicting no change gives 0.44. That supports a large change's direction, and not its size. The other quantities are unchecked. No measured shift was compared for Hg. No measured shift was compared for Zr.", "limits": "There is no silicon channel, gate metal or fixed charge, and the layer was put at the interface by hand. The potentials have no explicit long-range electrostatics. PET-MAD's energies favour large dipoles more than r²SCAN's do, so it probably exaggerates differences between layers. The slab's free faces can set its gap. The melt's height is fixed by an assumed volume for each oxide, which the added thickness mostly repeats.", "note": "This is one small glass. Its step scatters from glass to glass by 0.6 to 1.2 V, depending on the layer, so only the mean of many is a prediction. A state's shares are as the DFT code divides it among the atoms, and another division would give other shares.", "zero_of_the_shifts": "The blank only adds HfO₂ to HfO₂, which should shift nothing, yet its vacuum step lies 0.26 ± 0.05 V from that of the stack with no layer, for an unknown cause. So the zero of these shifts is unsure by about that much, and those from the blank were mostly more negative than the measured ones.", "r2SCAN": {"vacuum_step_hafnia_less_silica_eV": -1.49, "slab_gap_eV": 2.166, "highest_filled_state_shares": {"O": 0.94, "Si": 0.0, "Hf": 0.05, "Zr": 0.0, "Hg": 0.01}, "lowest_empty_state_shares": {"O": 0.96, "Si": 0.0, "Hf": 0.04, "Zr": 0.0, "Hg": 0.0}, "threshold_shift_V": 0.723, "largest_force_left_eV_per_angstrom": 1.132, "dopants": {"Hg": {"effective_coordination_number": 2.45, "oxygen_bond_angstrom": 2.263, "share_of_its_oxygens_on_Si": 0.75, "share_of_its_oxygens_on_Hf": 0.25}, "Zr": {"effective_coordination_number": 5.17, "oxygen_bond_angstrom": 2.088, "share_of_its_oxygens_on_Si": 0.11, "share_of_its_oxygens_on_Hf": 0.78}}, "Si_O_Si_bridges": 42, "oxygens_on_one_Si": 12, "O_O_bonds": 0}, "structure_from_the_learned_potentials": {"cell_angstrom": [10.5, 10.5, 29.0], "elements": "O Si Si O O Si Si O O Si O O O O O O Si Si O O O O O Si O O O O O Si O O Si Si Si O O O O O Si O Si O O Si O Si O O O O O O Si Si Si O Si O Si O O O O O Si Si Si O O O O O Hf O O O O O Hf O Hf O Hf O O O O Hf O O O O O Hf O Hf Hf O Hf O O Hf Hf O O O O Hf O O Hf O O Hf Hf O Hf Hf O Hf Hf O O O Hf O O O O Hf O Hf O O Hf Hf O O O O O O Zr O O O Hg O Zr O O Hg O O Zr O O Hg O Zr Hg O", "tags": "10001001011011011111001100001111101001110010110010011001110010110010011122221221212122121122222112222121121211221221121211111121211221122211111111111111111111111111", "positions_angstrom": [[7.837, 2.168, 10.7], [0.858, 0.258, 6.582], [0.683, 7.931, 6.234], [0.767, 7.976, 7.865], [6.149, 9.175, 15.818], [5.648, 7.048, 6.489], [1.409, 3.101, 6.647], [8.552, 2.52, 15.546], [6.904, 7.275, 5.437], [4.66, 0.909, 9.809], [1.869, 7.562, 12.695], [8.52, 2.298, 8.11], [3.751, 3.095, 13.22], [4.026, 1.642, 15.338], [2.857, 6.079, 7.954], [4.246, 9.845, 9.698], [3.203, 1.959, 12.191], [4.402, 3.092, 14.752], [7.974, 6.223, 11.829], [1.776, 8.473, 10.134], [10.346, 3.455, 6.389], [1.143, 9.414, 5.7], [4.566, 1.37, 11.382], [9.773, 10.396, 11.36], [4.306, 6.373, 5.833], [8.108, 4.556, 6.888], [7.948, 8.412, 7.521], [8.141, 2.042, 5.637], [8.245, 9.969, 11.695], [7.31, 2.423, 9.23], [9.537, 4.174, 11.046], [6.048, 3.349, 14.574], [5.082, 8.518, 10.214], [8.178, 8.204, 5.901], [7.454, 2.544, 14.392], [1.36, 10.481, 8.105], [1.685, 6.778, 5.706], [3.64, 1.717, 8.894], [6.509, 8.947, 9.519], [2.317, 5.985, 10.619], [8.206, 0.493, 6.19], [6.148, 6.028, 7.637], [6.989, 0.052, 15.617], [6.993, 0.261, 7.285], [10.38, 6.734, 10.935], [1.428, 7.237, 11.17], [1.627, 2.932, 8.234], [8.802, 3.104, 6.713], [10.163, 9.838, 9.852], [5.395, 8.51, 7.218], [6.852, 3.969, 9.139], [8.236, 2.981, 13.048], [4.527, 7.05, 9.754], [9.749, 0.4, 6.704], [2.838, 5.842, 6.36], [2.77, 2.967, 9.408], [9.057, 5.742, 10.757], [5.206, 8.531, 11.82], [6.639, 9.308, 7.954], [1.596, 1.596, 6.014], [8.997, 2.757, 11.644], [2.412, 4.269, 6.074], [6.848, 0.924, 14.183], [6.096, 1.347, 9.226], [9.667, 7.594, 5.711], [8.064, 9.692, 5.196], [3.416, 5.881, 9.453], [0.899, 9.18, 8.956], [7.376, 5.182, 8.206], [8.487, 5.879, 9.197], [6.705, 1.162, 16.7], [3.752, 4.283, 9.439], [4.626, 6.577, 21.993], [4.296, 8.327, 23.804], [3.148, 10.077, 23.378], [7.105, 4.827, 23.758], [2.342, 2.651, 10.953], [9.549, 8.33, 23.801], [7.148, 10.081, 21.798], [0.17, 1.657, 20.207], [0.484, 1.328, 22.272], [2.562, 9.83, 15.767], [5.741, 4.827, 22.28], [8.166, 7.215, 14.783], [3.151, 3.077, 23.376], [1.853, 4.833, 23.754], [4.681, 2.234, 17.823], [7.154, 6.571, 21.796], [1.21, 4.466, 17.461], [6.461, 0.938, 18.625], [4.624, 3.077, 21.985], [4.622, 10.08, 21.994], [9.875, 6.581, 21.988], [1.852, 1.328, 23.744], [9.548, 4.833, 23.804], [3.359, 10.295, 19.964], [8.642, 7.727, 19.792], [8.404, 6.578, 23.381], [5.739, 1.33, 22.283], [9.546, 1.323, 23.8], [8.402, 3.078, 23.386], [2.286, 9.872, 18.349], [1.898, 3.081, 21.792], [1.275, 3.049, 18.958], [2.841, 5.385, 17.061], [7.154, 3.078, 21.8], [5.19, 1.179, 20.276], [9.874, 3.082, 21.996], [0.386, 1.052, 14.845], [9.213, 9.697, 19.548], [9.868, 10.078, 21.983], [7.107, 8.327, 23.75], [1.314, 10.074, 14.102], [1.898, 10.075, 21.791], [1.903, 6.577, 21.792], [8.759, 2.916, 19.854], [4.674, 3.134, 19.535], [4.293, 1.332, 23.804], [5.773, 8.368, 17.752], [3.15, 6.576, 23.379], [8.678, 5.014, 19.693], [3.23, 0.899, 17.03], [3.816, 6.624, 19.798], [7.414, 9.543, 18.33], [3.26, 4.522, 19.071], [6.823, 2.928, 19.1], [0.489, 4.832, 22.277], [8.562, 10.181, 15.648], [1.855, 8.33, 23.748], [10.011, 10.084, 17.787], [5.755, 7.817, 19.877], [8.402, 10.077, 23.38], [7.105, 1.332, 23.759], [7.228, 6.343, 19.537], [4.753, 10.12, 18.286], [4.295, 4.823, 23.799], [0.488, 8.331, 22.273], [5.737, 8.329, 22.28], [10.059, 1.514, 11.59], [9.728, 2.755, 18.15], [5.544, 5.062, 20.169], [0.622, 4.698, 20.178], [4.458, 6.781, 17.879], [2.415, 6.988, 15.978], [0.01, 6.55, 19.428], [8.171, 0.936, 19.824], [10.205, 7.29, 17.554], [0.202, 8.681, 15.406], [8.741, 8.038, 12.769], [2.492, 0.712, 12.891], [9.937, 1.374, 16.547], [0.381, 8.45, 20.201], [3.388, 8.4, 20.436], [3.681, 6.897, 13.567], [7.263, 6.988, 17.582], [1.477, 1.811, 17.214], [1.525, 8.403, 17.033], [0.12, 9.581, 12.49], [1.999, 6.856, 18.67], [6.144, 6.686, 14.291], [3.807, 4.314, 15.638], [8.894, 8.251, 16.322], [6.129, 10.232, 12.556], [2.86, 1.828, 19.542]]}, "structure_after_r2SCAN": {"cell_angstrom": [10.5, 10.5, 29.0], "elements": "O Si Si O O Si Si O O Si O O O O O O Si Si O O O O O Si O O O O O Si O O Si Si Si O O O O O Si O Si O O Si O Si O O O O O O Si Si Si O Si O Si O O O O O Si Si Si O O O O O Hf O O O O O Hf O Hf O Hf O O O O Hf O O O O O Hf O Hf Hf O Hf O O Hf Hf O O O O Hf O O Hf O O Hf Hf O Hf Hf O Hf Hf O O O Hf O O O O Hf O Hf O O Hf Hf O O O O O O Zr O O O Hg O Zr O O Hg O O Zr O O Hg O Zr Hg O", "tags": "10001001011011011111001100001111101001110010110010011001110010110010011122221221212122121122222112222121121211221221121211111121211221122211111111111111111111111111", "positions_angstrom": [[7.841, 2.265, 10.741], [0.858, 0.258, 6.582], [0.683, 7.931, 6.234], [0.767, 7.976, 7.865], [6.146, 9.201, 15.6], [5.648, 7.048, 6.489], [1.409, 3.101, 6.647], [8.675, 2.375, 15.519], [6.904, 7.275, 5.437], [4.696, 0.945, 9.711], [1.919, 7.684, 12.66], [8.52, 2.298, 8.11], [3.832, 3.037, 13.13], [4.383, 1.541, 15.157], [2.857, 6.079, 7.954], [4.237, 9.894, 9.588], [3.248, 1.915, 12.095], [4.68, 3.001, 14.541], [7.995, 6.05, 11.749], [1.787, 8.538, 10.146], [10.346, 3.455, 6.389], [1.143, 9.414, 5.7], [4.613, 1.389, 11.286], [9.739, 10.376, 11.183], [4.306, 6.373, 5.833], [8.108, 4.556, 6.888], [7.948, 8.412, 7.521], [8.141, 2.042, 5.637], [8.198, 10.093, 11.575], [7.341, 2.438, 9.246], [9.703, 4.15, 10.898], [6.301, 3.286, 14.27], [5.025, 8.565, 10.158], [8.178, 8.204, 5.901], [7.719, 2.459, 14.244], [1.36, 10.481, 8.105], [1.685, 6.778, 5.706], [3.718, 1.799, 8.8], [6.494, 8.94, 9.522], [2.31, 6.051, 10.637], [8.206, 0.493, 6.19], [6.148, 6.028, 7.637], [7.096, 0.009, 15.489], [6.993, 0.261, 7.285], [10.379, 6.757, 10.921], [1.412, 7.307, 11.163], [1.627, 2.932, 8.234], [8.802, 3.104, 6.713], [10.051, 9.746, 9.695], [5.395, 8.51, 7.218], [6.852, 3.969, 9.139], [8.643, 2.955, 13.036], [4.507, 7.082, 9.735], [9.749, 0.4, 6.704], [2.838, 5.842, 6.36], [2.793, 2.987, 9.369], [9.141, 5.682, 10.666], [5.11, 8.608, 11.77], [6.639, 9.308, 7.954], [1.596, 1.596, 6.014], [9.168, 2.742, 11.514], [2.412, 4.269, 6.074], [7.077, 0.876, 14.049], [6.166, 1.336, 9.224], [9.667, 7.594, 5.711], [8.064, 9.692, 5.196], [3.4, 5.909, 9.455], [0.899, 9.18, 8.956], [7.376, 5.182, 8.206], [8.526, 5.884, 9.148], [6.681, 1.095, 16.593], [3.742, 4.319, 9.48], [5.019, 6.471, 21.66], [4.688, 8.22, 23.47], [3.54, 9.971, 23.045], [7.497, 4.721, 23.424], [2.361, 2.616, 10.9], [9.942, 8.224, 23.468], [7.54, 9.974, 21.465], [1.116, 1.238, 19.8], [0.876, 1.221, 21.938], [2.722, 9.618, 15.383], [6.133, 4.72, 21.946], [8.247, 7.144, 14.384], [3.543, 2.97, 23.042], [2.245, 4.726, 23.421], [4.375, 2.078, 17.763], [7.546, 6.465, 21.463], [1.527, 4.392, 16.998], [6.735, 0.699, 18.498], [5.016, 2.971, 21.652], [5.014, 9.974, 21.66], [10.267, 6.474, 21.655], [2.244, 1.221, 23.411], [9.941, 4.726, 23.471], [3.482, 10.068, 19.65], [8.987, 7.667, 19.536], [8.796, 6.471, 23.048], [6.131, 1.223, 21.949], [9.939, 1.217, 23.466], [8.794, 2.972, 23.053], [2.543, 9.663, 17.984], [2.291, 2.975, 21.458], [1.471, 3.024, 18.471], [3.213, 5.334, 16.778], [7.546, 2.972, 21.466], [5.414, 1.166, 20.004], [10.267, 2.975, 21.662], [0.436, 0.705, 14.56], [9.589, 9.616, 19.269], [10.26, 9.971, 21.65], [7.5, 8.221, 23.416], [1.422, 9.745, 13.69], [2.291, 9.968, 21.457], [2.295, 6.471, 21.458], [8.772, 2.992, 19.476], [5.011, 3.166, 19.391], [4.685, 1.226, 23.47], [5.989, 8.292, 17.433], [3.543, 6.47, 23.046], [8.947, 4.994, 19.3], [3.305, 0.61, 16.582], [4.104, 6.517, 19.535], [7.643, 9.455, 18.22], [3.577, 4.473, 18.8], [6.926, 2.846, 18.689], [0.882, 4.725, 21.943], [8.624, 10.009, 15.612], [2.247, 8.223, 23.415], [10.364, 9.909, 17.517], [6.014, 7.713, 19.62], [8.794, 9.97, 23.047], [7.497, 1.225, 23.425], [7.557, 6.403, 19.222], [5.001, 9.993, 18.086], [4.687, 4.717, 23.465], [0.88, 8.225, 21.94], [6.129, 8.222, 21.946], [10.152, 1.466, 11.316], [10.035, 2.636, 18.01], [5.909, 4.969, 19.867], [0.914, 4.584, 19.814], [4.74, 6.703, 17.617], [2.691, 6.839, 15.656], [0.307, 6.472, 19.125], [8.63, 0.949, 19.536], [10.439, 7.073, 17.243], [0.385, 8.462, 15.08], [8.31, 8.084, 12.139], [2.608, 0.629, 12.776], [10.153, 1.124, 16.233], [0.754, 8.366, 19.878], [3.656, 8.271, 20.185], [3.836, 6.808, 13.332], [7.53, 6.995, 17.284], [1.662, 1.66, 16.787], [1.687, 8.213, 16.688], [0.124, 9.519, 12.222], [2.282, 6.736, 18.35], [6.306, 6.237, 13.646], [4.206, 4.201, 15.515], [9.097, 7.966, 15.85], [5.95, 10.285, 12.616], [3.159, 1.752, 18.934]]}, "run_times": ["melt and quench of 2 cells with the learned potential PET-MAD, 64 runs (164 atoms): 2,432 to 6,068 s each on 4 vCPUs (AMD EPYC, Intel Xeon).", "r²SCAN relaxation, 117 runs (164 atoms): 139 to 2,108 s each on 16 vCPUs (AMD EPYC, Intel Xeon).", "HSE06 single point, 2 runs (164 atoms): 415 to 482 s each on 16 vCPUs (AMD EPYC)."]}